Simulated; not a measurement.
{"formula": "CrRh4", "space_group": "I4/m", "property": "magnetic ground state among collinear orders", "method": {"name": "r²SCAN", "program": "dft", "known_error": "On metals of V to Ni other than oxides and halides in our tests, it told rightly whether a magnet has a net moment or is an antiferromagnet in 82 of 96, made strong magnets' net moments 14% too large on average, and gave moments to 13 of 22 that have no magnetic order. Its competing phases and elements may have used one too. Put on one zero, their energies agreed within 0.13 meV per atom in nine of ten, but about one magnetic run in fifty ended in another state."}, "notes": ["The moments are spins alone, and a site's is that within a sphere whose radius is about 0.4 of its atom's shortest bond.", "The polarisation is averaged over about 0.1 eV.", "Moments that are too large can reverse the polarisation's sign, as they do in iron.", "r²SCAN puts the magnetic metals Cr, Fe and Co too low in energy beside many of their compounds, so one that has been made can seem unstable, most of all where that element is among its competing phases.", "In our tests r²SCAN made most magnetic metals' net moments too large, a few by over half. A weak moment can be several times too large, and even a large one may not be real."], "caution": "Some of these results are doubtful; see the notes after them.", "structure": {"cell": {"a": 5.986, "c": 3.806}, "sites": [["Cr", "2a", 0, 0, 0], ["Rh", "8h", 0.2003, 0.398, 0]], "relaxed_in": "r²SCAN", "starting_structure": "a calculated one from the Alexandria database"}, "values": {"magnetic_order": "ferromagnetic", "kind_of_order_is_decided_in_this_method": true, "net_moment_μB_per_formula_unit": 1.76, "magnetisation_T": 0.3, "site_moments_μB": {"Cr": 2.74, "Rh": -0.3}, "spin_polarisation_at_fermi_level_percent": 32, "list_of_orders": [{"order": "parallel spins", "energy_meV_per_magnetic_atom": 0}, {"order": "spins opposed in none of the Cr–Cr pairs at 3.81 Å, all at 4.64 Å and none at 5.99 Å", "energy_meV_per_magnetic_atom": 11.3}, {"order": "spins opposed in all of the Cr–Cr pairs at 3.81 Å, half at 4.64 Å and all at 5.99 Å", "energy_meV_per_magnetic_atom": 19.4}, {"order": "spins opposed in all of the Cr–Cr pairs at 3.81 Å, half at 4.64 Å and half at 5.99 Å", "energy_meV_per_magnetic_atom": 50}]}, "ground_state": {"method": "r²SCAN", "program": "dft", "energy_above_hull_meV_per_atom": 36}, "notes_on_the_results": {"notes": ["By their coarse meshes of k-points, the list's energies can be several meV off.", "The opposed moments on Rh are too small to count in the order's name, and over 0.5 μB they would make it ferrimagnetic.", "This is the lowest state found from nine collinear starts. The list's distances and energies, per Cr, are from rougher runs with fewer k-points, on the structure relaxed from parallel spins. With the two compared states relaxed and with the full k-points, the best other state lies 7.4 meV per Cr higher. The list leaves out further states, from +54 up."]}}